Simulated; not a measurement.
{"formula": "Pr3OsO7", "space_group": "Cmcm", "property": "lattice thermal conductivity", "of": {"temperature_K": 300}, "method": {"name": "harmonic phonons by finite displacements in r²SCAN", "program": "Our DFT code for the forces and phonopy 4.13 for the interpolation, with our own scripts for the force constants and sums", "known_error": "In our tests of r²SCAN, 11 of 136 crystals with a measured structure had an imaginary mode, and in 7 crystals whose lowest mode was at 20i to 73i cm⁻¹, VASP's lay within 9 cm⁻¹ of it."}, "notes": ["Its magnetic state has less symmetry than its space group, as has any distortion that comes with it, which can split modes, and where it makes two kinds of one named point, the softer is listed.", "Wavevectors q are in the reciprocal axes of the conventional cell.", "Our tests of these vibrations against measurement had no crystal with a partly filled 4f shell in the core.", "The values leave out spin–orbit coupling.", "The remaining notes are on the crystal's structure and ground state.", "Pr is calculated as trivalent, with its 4f electrons held in the core, so their moment and levels are left out. Its PAW file is pslibrary's, regenerated with an added f projector that was set by agreement with VASP.", "Pr's filled 4f level can really lie above the anions' bands, and narrow the gap greatly.", "With spin–orbit coupling a gap in r²SCAN is usually too narrow, so it needn't be nearer the real one than the gap without.", "The ground state's values with spin–orbit coupling are our DFT code's without it, plus the changes that VASP finds in r²SCAN, since our DFT code can't add it with our PAW files that hold 4f electrons in the core.", "The magnetic orders were compared without spin–orbit coupling, which is strong on Os, and can change which is lowest.", "r²SCAN can choose the wrong magnetic order, or give one to a crystal that really has none."], "caution": "Some of these results are doubtful; see the notes after them.", "values": {"conductivity_W_per_m_K": null}, "structure": {"cell": {"a": 11.078, "b": 7.501, "c": 7.592}, "sites": [["Pr", "4a", 0, 0, 0], ["Pr", "8g", 0.2229, 0.3078, 0.25], ["Os", "4b", 0, 0.5, 0], ["O", "4c", 0, 0.4271, 0.25], ["O", "8g", 0.1313, 0.0282, 0.25], ["O", "16h", 0.124, 0.3157, 0.5381]], "relaxed_in": "r²SCAN", "starting_structure": "a calculated one from the Materials Project"}, "ground_state": {"method": "r²SCAN", "program": "our DFT code", "energy_above_hull_meV_per_atom": 0, "magnetic_order_without_4f_moments": "antiferromagnetic"}, "notes_on_the_results": {"notes": ["No conductivity was calculated, since the Boltzmann equation needs every phonon to be real.", "There are imaginary modes at 6 of the 8 wavevectors that were calculated. The lowest calculated mode is 39i cm⁻¹ at the zone-boundary point q = (1, 0, 0). It has 95% of its kinetic energy on Pr, and moves the atoms mostly along b. Pr moves furthest. So the crystal would distort at 0 K, unless zero-point motion prevents it. Heat can make such a structure stable, which harmonic phonons can't show.", "The remaining notes are on the crystal's structure and ground state.", "The ground state's band edges weren't searched for again with spin–orbit coupling, so its gap with that may be too wide.", "Without a U, the gap in r²SCAN of a compound with moments on an open d shell can be several times too narrow."]}, "run_times": {"this_property": ["Our DFT code, r²SCAN single point, 176 runs (spin-polarised): from 48 s (44 atoms, 32 k-points) to 3.6 min (88 atoms, 16 k-points) on 16 vCPUs (AMD EPYC), summing to 6.2 h.", "Our DFT code, PBEsol+U single point, 2 runs (44 atoms, spin-polarised): 17 s (18 k-points) and 45 s (75 k-points) on 16 vCPUs (AMD EPYC).", "Our DFT code, PBEsol+U relaxation (44 atoms, 18 k-points, spin-polarised, 7 steps): 2.0 min on 16 vCPUs (AMD EPYC).", "Our DFT code, PBEsol+U single point with band energies, 2 runs (44 atoms, 75 k-points, spin-polarised): 60 s (bands at 27 k-points) and 2.5 min (bands at 68 k-points) on 16 vCPUs (AMD EPYC).", "Our DFT code, PBEsol+U DFPT permittivity and Born charges with their ground state (44 atoms, 40 k-points, 144-point k-mesh for the field's response in a reduced basis, spin-polarised): 17 min on 32 vCPUs (Intel Xeon).", "phonopy, phonon spectrum and thermal properties from given force constants (22 atoms): 7 s on 4 vCPUs (AMD EPYC).", "phonopy, phonon density of states from given force constants (22 atoms): 3 s on 4 vCPUs (AMD EPYC).", "Together these used 109 vCPU-hours."]}}